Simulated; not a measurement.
{"material": "amorphous Hf₇₁Y₁₉Si₁₀ oxide", "nominal_atomic_percent": {"Hf": 24.44, "O": 65.58, "Si": 3.44, "Y": 6.54}, "how_its_cells_were_made": "The learned potential PET-MAD-S 1.6 cooled 6 melts of about 99 atoms (starting temperature 4000 to 4500 K) at 88 to 99 K/ps, with its pressure corrected to DFT's, to 45% of their starting temperature, and then to 300 K in a few ps. VASP, in r²SCAN+rVV10 without spin, then relaxed each glass's atoms and volume at 0 K. Springs kept the hot anions from pairing. So fast a quench leaves more disorder than a real glass has, and the composition may really crystallise or unmix.", "cell": "Number 3 of 6. One cell's values scatter about the glass's.", "atoms_in_the_cell": {"Hf": 24, "O": 66, "Si": 3, "Y": 8}, "structure": {"method": "A learned potential's quench, last relaxed in r²SCAN+rVV10 by our DFT code.", "cubic_cell_side_angstrom": 10.793, "positions_angstrom": {"Hf": [[5.43, 7.92, 6.04], [8.77, 8.05, 1.55], [7.73, 0.46, 8.91], [2.66, 0.28, 8.7], [9.44, 3.76, 5.68], [9.58, 7.16, 9.22], [4.16, 5.31, 9.29], [2.46, 9.1, 5.12], [9.82, 4.26, 2.31], [8.97, 3.28, 9.75], [0.88, 7.43, 1.9], [1.43, 1.27, 6.01], [3.09, 2.24, 3.45], [3.61, 5.46, 2.13], [6.64, 2.57, 3.23], [10.04, 9.82, 7.2], [3.3, 8.57, 10.78], [1.28, 4.13, 8.33], [8.76, 0.44, 4.97], [4.45, 3.98, 6.04], [1.52, 5.12, 4.84], [5.61, 8.4, 2.77], [1.8, 2.72, 0.42], [7.38, 5.4, 7.63]], "O": [[7.28, 6.85, 2.28], [9.99, 6.09, 1.58], [6.1, 3.61, 5.03], [3.46, 7.89, 6.38], [2.5, 0.22, 3.97], [5.65, 5.86, 6.35], [4.92, 1.65, 2.85], [2.52, 1.07, 1.77], [1.53, 2.87, 4.66], [5.86, 1.18, 7.84], [3.04, 3.54, 1.87], [8.47, 3.87, 0.83], [8.67, 5.3, 9.34], [9.22, 0.65, 3.06], [2.08, 2.3, 7.62], [5.14, 3.74, 8.07], [4.31, 1.95, 9.87], [0.33, 4.45, 6.52], [2.6, 4.12, 9.9], [9.15, 10.05, 0.94], [4.71, 6.69, 3.28], [7.3, 9.56, 2.42], [0.36, 3.03, 1.71], [5.26, 8.01, 0.67], [0.56, 5.99, 8.92], [6.93, 2.5, 9.66], [0.62, 0.26, 7.92], [8.51, 3.45, 3.77], [1.26, 7.07, 5.41], [1.68, 5.79, 2.92], [0.16, 3.34, 9.79], [10.53, 8.01, 0.15], [9.05, 9.34, 5.41], [10.13, 8.11, 3.09], [2.11, 8.71, 3.2], [6.74, 7.81, 4.55], [4.66, 9.3, 4.6], [10.46, 7.86, 7.39], [8.5, 3.57, 7.51], [10.37, 5.05, 4.21], [7.19, 1.29, 1.6], [6.91, 1.02, 4.69], [3.9, 2.12, 5.48], [2.62, 6.87, 0.93], [8.34, 5.56, 5.74], [9.26, 1.28, 9.83], [2.92, 5.13, 7.35], [6.08, 4.32, 2.42], [10.16, 1.78, 5.64], [4.06, 9.78, 1.92], [9.12, 9.48, 9.0], [3.75, 7.27, 9.2], [1.65, 9.53, 1.08], [1.85, 9.16, 9.2], [4.67, 5.2, 0.4], [0.75, 10.0, 5.65], [1.61, 1.04, 10.2], [4.1, 10.16, 9.86], [5.91, 9.27, 7.32], [6.1, 5.9, 9.19], [6.66, 10.31, 10.24], [7.9, 7.27, 7.84], [3.04, 10.68, 6.67], [3.49, 4.58, 4.36], [7.96, 7.45, 10.58], [8.46, 0.36, 7.06]], "Si": [[8.21, 0.08, 1.96], [2.5, 10.24, 2.39], [5.5, 2.36, 8.87]], "Y": [[6.25, 8.3, 9.4], [6.87, 5.5, 0.54], [5.14, 0.62, 0.7], [5.19, 0.34, 5.91], [1.87, 7.34, 7.79], [6.67, 5.63, 4.13], [0.01, 10.3, 10.33], [9.77, 7.31, 5.16]]}}, "density": {"method": "The volume that VASP's r²SCAN+rVV10 gave after the learned potential's quench.", "known_error": "It was 4% from the measured density (root mean square) in 45 oxide glasses and dense films.", "g_per_cm3": 8.1}, "thermal_conductivity": {"method": "Calculated by the harmonic theory of Allen and Feldman, in r²SCAN+rVV10 without spin, by our plane-wave PAW DFT code. That relaxed the cell's atoms again at its volume, to 0.003 eV/Å, and found its force constants by perturbation theory, at 500 eV and Γ. They were interpolated to 4×4×4 wavevectors, with the long-ranged forces of the Born charges. A mode's diffusivity sums its couplings to the others by the heat flux, and we gave that sum's delta function a Gaussian's standard deviation of 1.1 meV, which is four spacings of the lower half of the modes. The modes have Bose–Einstein statistics, and the structure is frozen at every temperature. Anharmonicity, the long free paths of sound waves, any electrons' heat and a film's interfaces are left out.", "known_error": "It usually reads low, and it failed its check on films. For about 55 bulk oxide glasses at room temperature, it gave a median 0.8 of the measured value, and 0.65 to 1.1 for eight in ten. About a quarter of those were measured as diffusivities, which we multiplied by our own heat capacities. For 19 oxide and nitride films the median was 0.8 too, but that range was 0.5 to 1.6, and it predicted the changes between one laboratory's films no better than assuming none. In–Zn and In–Ga–Zn oxides read 0.45 to 0.75, and no oxide of Hf or Zr could be checked. Other temperatures are nearly unchecked, and the cold values can be much lower still, as Si₃N₄'s was at 100 K.", "at_300_k_w_per_m_k": 0.83, "along_x_y_and_z_at_300_k_w_per_m_k": [0.856, 0.815, 0.818], "by_temperature_w_per_m_k": {"100 K": 0.41, "150 K": 0.566, "200 K": 0.683, "250 K": 0.769, "300 K": 0.83, "400 K": 0.906, "500 K": 0.948, "600 K": 0.973}}, "dielectric_response": {"method": "Perturbation theory in r²SCAN+rVV10 by our DFT code, on a shifted 2×2×2 mesh, with the ions' part from the harmonic modes at Γ. One soft mode can dominate that part in a cell.", "known_error": "These weren't themselves checked against measurements. In 356 oxide cells both constants were a median 2% above those of a method in VASP, whose static constant erred by about 25% against measured oxides. That one was 1.6 to 1.8 times too high for five of nine films with much La or Zr, and only 0.4 to 0.6 of the four highest measured constants, those of Nb₂O₅, SrTa₂O₆, LaLuO₃ and a bismuth borate.", "electronic_dielectric_constant": 4.15, "static_dielectric_constant": 18.1, "mean_born_charges_e": {"Hf": 4.9, "O": -2.41, "Si": 3.53, "Y": 3.89}}, "run_times": ["r²SCAN+rVV10 relaxation, perturbation theory with a field and Allen–Feldman sums in our DFT code (101 atoms): 826 s on 16 vCPUs (AMD EPYC)."]}